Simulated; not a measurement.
{"formula": "KBa2PaO5", "space_group": "Immm", "property": "relaxed structure and formation energy", "method": {"name": "r²SCAN", "program": "dft", "known_error": "On compounds of Pa to Cm in our tests, with or without rVV10, it missed over 50 measured formation enthalpies by 0.07 to 0.08 eV per atom and 147 volumes by 2.2% on average. Its competing phases and elements may have used any of our builds. Put on one zero, their energies agreed within 0.13 meV per atom in nine of ten, but about one magnetic run in fifty ended in another state."}, "notes": ["A learned potential took the relaxation's first steps, and DFT finished it. No distortion of lower symmetry was looked for, except any that an order of spins or orbitals brings, so the crystal may be unstable against one.", "The values with spin–orbit coupling rest on a further run, with no atom moved. All the others leave it out. With Pa to Cm we haven't tested the coupling's effect on the formation energy against measurement, and it can differ much between functionals and between programs.", "The hull is built from a list of measured and predicted phases of these elements, in the same method. Most of those were relaxed by a learned potential and then loosely by DFT, which in a few left the potential's cell as it was.", "In our tests the cohesive energies of Th to Cm missed by up to 1 eV per atom.", "A label such as O1 counts that element's sites, in the structure's order.", "The formation energy is relative to bcc K, bcc Ba, tetragonal Pa and O₂ molecules.", "Our list of phases has no other structure of this formula, so none was compared.", "Few compounds of Pa have been made, so a missing competing phase is likelier than usual.", "Protactinium has no stable isotope, so this crystal is radioactive.", "Where empty 5f levels set the gap, that in r²SCAN can be far narrower than a hybrid functional's, and we haven't tested it against measurement.", "With spin–orbit coupling a gap in r²SCAN is usually too narrow, so it needn't be nearer the real one than the gap without."], "structure": {"cell": {"a": 4.412, "b": 6.548, "c": 12.514}, "sites": [["K", "2a", 0, 0, 0], ["Ba", "4j", 0.5, 0, 0.2745], ["Pa", "2c", 0.5, 0.5, 0], ["O", "2d", 0.5, 0, 0.5], ["O", "8l", 0, 0.2197, 0.3696]], "relaxed_in": "r²SCAN", "before_relaxation": {"source": "a calculated one from the Alexandria database", "space_group": "Immm", "cell": {"a": 4.451, "b": 6.629, "c": 12.599}, "sites": [["K", "2a", 0, 0, 0], ["Ba", "4j", 0.5, 0, 0.2749], ["Pa", "2c", 0.5, 0.5, 0], ["O", "2d", 0.5, 0, 0.5], ["O", "8l", 0, 0.2181, 0.37]]}}, "values": {"formation_energy_eV_per_atom": -3.122, "energy_above_hull_meV_per_atom": 40, "cohesive_energy_eV_per_atom": 5.96, "band_gap_eV": 3.29, "gap_is_direct": false, "least_direct_gap_eV": 3.44, "density_g_per_cm3": 5.74, "volume_Å3_per_atom": 20.09, "magnetic_order": "none", "formation_energy_with_spin_orbit_eV_per_atom": -3.135, "band_gap_with_spin_orbit_eV": 3.01, "least_direct_gap_with_spin_orbit_eV": 3.24, "dimensions_of_bonding": 3, "is_polar": false, "nearest_neighbours_Å": {"Pa–O": 2.18, "Ba–O": 2.57, "K–O": 3.27}, "neighbours": {"K": "10 O (2 at 3.27 and 8 at 3.30 Å)", "Ba": "7 O (2 at 2.57, 1 at 2.82 and 4 at 2.89 Å)", "Pa": "6 O (4 at 2.18 and 2 at 2.21 Å) [PaO₆ octahedron, angles 83 to 97°]", "O1": "2 Pa at 2.21 Å (180° apart), 2 Ba at 2.82 Å and 2 K at 3.27 Å", "O2": "1 Pa at 2.18 Å, 3 Ba (1 at 2.57 and 2 at 2.89 Å) and 2 K at 3.30 Å"}, "shortest_distances_of_other_pairs_Å": {"Ba–Pa": 3.58, "K–Pa": 3.95, "Ba–Ba": 4.0}, "lowest_mixture_of_other_formulas": [{"formula": "Ba4Pa2O9", "space_group": "P2_1/c", "share_of_atoms": 0.556, "formation_energy_eV_per_atom": -3.489, "structure_is_by_analogy": true}, {"formula": "K3Ba2PaO6", "space_group": "C2/m", "share_of_atoms": 0.444, "formation_energy_eV_per_atom": -2.755, "structure_is_from": "Alexandria"}], "energy_above_that_mixture_meV_per_atom": 40}, "notes_on_the_results": {"notes": ["Through its 7 O, Ba shares faces with 2 Pa, edges with 6 Ba, and corners with 1 Ba and 2 Pa. Through its 6 O, Pa shares faces with 4 Ba, and corners with 4 Ba and 2 Pa (Pa–O–Pa 180°). That count leaves out K.", "No moments survive from a start with parallel spins.", "The band gap is indirect, from the zone-boundary point k = (0, 0, 1) to a point near k = (0.29, 0, 0.98). The least direct gap lies at a point near k = (0.24, 0, 1). Here k is in the reciprocal axes of the conventional cell."]}, "run_times": {"relaxation_and_ground_state": ["The learned potential PET-MAD, first guess at the structure, which DFT may not use (9 atoms): 10 s on 4 vCPUs (AMD EPYC).", "r²SCAN single point, 3 runs (9 atoms): from 10 s (45 k-points) to 20 s (192 k-points) on 4 vCPUs (Intel Xeon), summing to 47 s.", "r²SCAN relaxation (9 atoms, 48 k-points, 5 steps): 15 s on 4 vCPUs (Intel Xeon).", "r²SCAN single point with band energies, 3 runs (9 atoms, 48 k-points): from 9 s (bands at 10 k-points) to 15 s (bands at 80 k-points) on 4 vCPUs (Intel Xeon), summing to 34 s.", "r²SCAN+SOC single point with band energies (9 atoms, 45 k-points, bands at 12 k-points): 21 s on 4 vCPUs (Intel Xeon).", "r²SCAN+SOC single point with band energies (9 atoms, 45 k-points, with a search for the band edges over many further k-points): 12 s on 16 vCPUs (Intel Xeon).", "Together these used 12 vCPU-minutes."]}}